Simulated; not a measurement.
{"formula": "AuBrF2", "space_group": "C2/m", "property": "band gap", "method": {"name": "HSE06, without phonons or spin–orbit coupling, but for the values that name the coupling", "program": "dft", "known_error": ""}, "notes": ["If this gap lies between the filled and the empty d levels of Au, excitations within that shell can absorb light far below it.", "HSE06's band edges were sought on its k-mesh, at points where the ground state's bands lie at or near their edges, and where its own levels pointed to a narrower gap. So a place that symmetry doesn't fix is usually taken from those bands, and is only rough.", "The change that spin–orbit coupling makes to the gap is from HSE06 made self-consistent with it.", "Coordinates of k are in the reciprocal axes of the conventional cell.", "The remaining notes are on the crystal's structure and ground state.", "Another structure of this formula may hold other molecules, as an isomer does, and then isn't a form of the same compound."], "values": {"band_gap_eV": 2.66, "gap_type": "indirect", "valence_top_at": "near k = (0, 1, 0.2)", "conduction_bottom_at": "zone-boundary point k = (0, 1, 0.5)", "least_direct_gap_eV": 2.73, "least_direct_gap_at": "zone-boundary point k = (0, 1, 0.5)", "band_gap_with_spin_orbit_eV": 2.65, "least_direct_gap_with_spin_orbit_eV": 2.73}, "structure": {"cell": {"a": 6.864, "b": 9.87, "c": 4.743, "beta": 104.48}, "sites": [["Au", "4g", 0, 0.1762, 0], ["Br", "4i", 0.1998, 0, 0.2907], ["F", "8j", 0.1598, 0.318, 0.2352]], "relaxed_in": "r²SCAN+rVV10", "starting_structure": "a calculated one, made by putting other elements into a structure from the Materials Project or the Crystallography Open Database and relaxing it with the learned potential PET-OMat"}, "ground_state": {"method": "r²SCAN+rVV10", "program": "dft", "energy_above_hull_meV_per_atom": 7, "band_gap_eV": 1.58, "band_gap_with_spin_orbit_eV": 1.55, "magnetic_order": "none"}, "notes_on_the_results": {"notes": ["The remaining notes are on the crystal's structure and ground state.", "The crystal lies 7 meV per atom above another structure of this formula, one from OQMD in space group Pnna."]}, "run_times": {"this_property": ["HSE06 single point with band energies, 2 runs (8 atoms): 5 s (24 k-points, bands at 3 k-points) and 30 s (80 k-points, bands at 5 k-points) on 16 vCPUs (Intel Xeon).", "HSE06+SOC single point with band energies (8 atoms, 24 k-points, bands at 3 k-points): 1.7 min on 16 vCPUs (Intel Xeon).", "Together these used 37 vCPU-minutes."]}}